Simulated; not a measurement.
{"formula": "Y4MgAgZn2", "space_group": "R-3m", "property": "orbital make-up of the electronic states", "method": {"name": "r²SCAN, with Löwdin's projections of the states", "program": "our DFT code", "known_error": "In our tests on 61 crystals, our DFT code and VASP agreed within 0.05 eV on a centre and 1 point on a share nine times in ten, but another choice of orbitals often changes a share by 10 to 60% of itself, and typically moves a centre by 0.1 eV, or by 0.3 for an early metal's d and 0.7 for a metal's p."}, "notes": ["Our DFT code projects the states on free atoms' orbitals, made orthogonal by Löwdin's method, and our own script averages over energy, so counts and shares are approximate.", "A shell's centre is the mean energy of the middle 80% of its filled states, over all its element's atoms, and its marks are the means around their 10% and 90% points. Its count includes its share of the bonds, so a formally empty shell has one too.", "In our tests against measurement (in arXiv:1505.05245 and arXiv:2007.11150), r²SCAN put the d states of Zn and Cd 1.6 to 3.2 eV too high.", "Energies are from the Fermi level, and states are counted down to −12 eV, or −17 for Y 4d and Zn 3d. A shell may have gaps between its marks, so its centre is a mean and needn't be a level. Weight in a distant band can pull a mark far out, and the centre too.", "Densities of states are of both spins, and are converged to about 5%, except beside narrow peaks and in dips. Those at the Fermi level are averaged over about 0.1 eV, so beside a steep edge they take in its tail.", "The rest of the states lies in shells that aren't named, such as most elements' outer s, or in no orbital, as between the atoms. Most metals' empty p shells aren't projected on, so their neighbours' counts and shares take in part of that weight.", "The d shell of Y is wide enough to take in part of the neighbours' states, so its weight in the filled states and at the Fermi level can be too high."], "structure": {"cell": {"a": 5.142, "c": 25.185}, "sites": [["Y", "6c", 0, 0, 0.1283], ["Y", "6c", 0, 0, 0.3795], ["Mg", "3a", 0, 0, 0], ["Ag", "3b", 0, 0, 0.5], ["Zn", "6c", 0, 0, 0.2574]], "relaxed_in": "r²SCAN", "starting_structure": "a calculated one from the Alexandria database"}, "values": {"filled_shells": {"Y 4d": {"electrons_per_atom": 2.4, "centre_eV": -1.55, "lower_mark_eV": -4.3, "upper_mark_eV": -0.2}, "Ag 4d": {"electrons_per_atom": 9.7, "centre_eV": -5.37, "lower_mark_eV": -5.5, "upper_mark_eV": -5.0}, "Zn 3d": {"electrons_per_atom": 9.9, "centre_eV": -7.03, "lower_mark_eV": -7.1, "upper_mark_eV": -7.0}}, "states_at_the_fermi_level_per_eV_per_atom": 0.72, "mean_states_per_eV_per_atom_in_ranges_from_the_fermi_level": {"−1.5 to 0 eV": 0.73, "−0.3 to 0 eV": 0.77, "0 to 0.3 eV": 0.76, "0 to 1.5 eV": 0.74}, "shares_at_the_fermi_level_percent": {"Y 4d": 72, "Ag 4d": 1, "the rest": 27}, "states_at_the_fermi_level_per_eV_per_atom_of_its_element": {"Y 4d": 1.04, "Ag 4d": 0.064, "Zn 3d": 0.014}}, "ground_state": {"method": "r²SCAN", "program": "our DFT code", "energy_above_hull_meV_per_atom": 16, "magnetic_order": "none"}, "notes_on_the_results": {"notes": ["Within 1.5 eV of the Fermi level the density of states, per eV and atom and averaged over about 0.1 eV, is highest (1.18) at the upper end of that range. Within 1.5 eV of the Fermi level it is lowest (0.25) at +0.90 eV."]}, "run_times": {"this_property": ["Our DFT code, r²SCAN single point with density of states (8 atoms, 8×8×8 k-mesh, 15×15×15 k-mesh for the density of states): 32 s on 16 vCPUs (Intel Xeon)."]}}